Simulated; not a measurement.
{"formula": "K2BeGeSe4", "space_group": "I-4", "property": "spin–orbit splittings at the band edges", "method": {"name": "r²SCAN with spin–orbit coupling", "program": "dft", "known_error": "In our tests on 11 semiconductors with no atom heavier than tellurium, r²SCAN's split-off energies were typically 5% under the measured ones (in Carrier and Wei, arXiv:cond-mat/0403409), while its gaps are usually too narrow, and its spin splittings have had only one test against measurement (Sakano et al., arXiv:1205.3005)."}, "notes": ["The bands, and so the gap, were made self-consistent with spin–orbit coupling, with no atom moved.", "Coordinates of k are in the reciprocal axes of the conventional cell.", "The remaining notes are on the crystal's structure and ground state.", "The gap in r²SCAN+rVV10 is typically 20 to 30% too narrow, by our tests."], "structure": {"cell": {"a": 7.108, "c": 8.248}, "sites": [["K", "2a", 0, 0, 0], ["K", "2c", 0, 0.5, 0.25], ["Be", "2b", 0, 0, 0.5], ["Ge", "2d", 0, 0.5, 0.75], ["Se", "8g", 0.1482, 0.2488, 0.6087]], "relaxed_in": "r²SCAN+rVV10", "starting_structure": "a calculated one from the Alexandria database"}, "values": {"r²SCAN_gap_without_the_coupling_eV": 2.33, "r²SCAN_gap_with_the_coupling_eV": 2.28, "valence_top_at": "near k = (0.02, 0.02, 0)", "conduction_bottom_at": "near k = (0.04, 0.79, 0)", "valence_spin_splitting_meV": 13, "valence_spin_splitting_coefficient_α_eV_Å": 0.25, "conduction_spin_splitting_meV": 38}, "ground_state": {"method": "r²SCAN+rVV10", "program": "dft", "energy_above_hull_meV_per_atom": 26, "magnetic_order": "none"}, "notes_on_the_results": {"notes": ["Without the coupling, neither edge is a threefold level that lies clear of the other bands, so no split-off energy is given.", "Spins at the valence edge: the band's two branches lie 13 meV apart. The edge lies 0.026 Å⁻¹ from Γ, where time reversal makes them meet, and 3.3 meV higher than the band there. Near Γ they part by 2αk, with a linear coefficient α of 0.25 eV Å across [0 0 1] and next to nothing along it. The spins turn the opposite way to k as k goes round the point, in Dresselhaus's pattern. Their component along any one axis makes up at most 50% of their squared length, with each direction of k weighted by its splitting squared. Rashba's pattern makes up 0% of the spins' squared length, with the same weights.", "Spins at the conduction edge: the band's two branches lie 38 meV apart. The edge lies 0.188 Å⁻¹ from the zone-boundary point k = (0, 0, 1), where time reversal makes them meet, and 26 meV lower than the band there. The mean of the two branches is lower at the edge too, and without the coupling the edge already lies 0.15 Å⁻¹ from that point. So it has been moved by something besides the splitting, and no linear coefficient describes it. Close to that point the band's branches part by 2αk, with α of 0.11 eV Å across [0 0 1] and next to nothing along it, which doesn't count as the edge's."]}, "run_times": {"this_property": ["r²SCAN single point, 2 runs (8 atoms): 7 s (4×4×4 k-mesh) and 12 s (192 k-points) on 4 vCPUs (Intel Xeon).", "r²SCAN single point with band energies, 2 runs (8 atoms, 4×4×4 k-mesh): 9 s (bands at 13 k-points) and 13 s (bands at 42 k-points) on 4 vCPUs (Intel Xeon).", "r²SCAN+SOC single point with band energies (8 atoms, 4×4×4 k-mesh, with a search for the band edges over many further k-points): 12 s on 16 vCPUs (Intel Xeon).", "Together these used 5.9 vCPU-minutes."]}}